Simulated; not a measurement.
{"formula": "ScZrFe10", "space_group": "Pmmm", "property": "electric field gradients and quadrupole couplings", "method": {"name": "r²SCAN", "program": "dft", "known_error": "In our tests on 74 crystals, none a known magnet or with a U, 83 quadrupole couplings lay typically 10% from the measured ones, but small ones can be far off, and in four salts with nearly degenerate d orbitals Fe's Mössbauer splittings were mostly 1.6 to 3 times too large."}, "notes": ["The gradients are for atoms at rest. Vzz is the tensor's principal value of largest size. A coupling is the size of eQVzz/h, for the isotope's tabulated quadrupole moment Q (Stone, IAEA, INDC(NDS)-0833, 2021). A site's number counts its element's sites in the structure's order.", "The gradients are those of the magnetic state, whose order, uneven filling of the orbitals or slight distortion can give a site a gradient or an asymmetry that the structure's symmetry forbids. Where it makes a site's atoms differ, the largest is given. An NQR line leaves out the hyperfine field of that order, which would split it.", "The remaining notes are on the crystal's structure and ground state.", "r²SCAN puts the magnetic metals Cr, Fe and Co too low in energy beside many of their compounds, so one that has been made can seem unstable, most of all where that element is among its competing phases.", "r²SCAN can give a metal moments that are too large, or that the real one lacks, and can choose the wrong order."], "structure": {"cell": {"a": 3.982, "b": 4.915, "c": 8.513}, "sites": [["Sc", "1a", 0, 0, 0], ["Zr", "1g", 0, 0.5, 0.5], ["Fe", "1d", 0.5, 0, 0.5], ["Fe", "1f", 0.5, 0.5, 0], ["Fe", "2q", 0, 0, 0.3326], ["Fe", "2r", 0, 0.5, 0.166], ["Fe", "4v", 0.5, 0.2504, 0.2502]], "relaxed_in": "r²SCAN", "starting_structure": "a guess, made by putting other elements into a structure that a learned potential had relaxed, and scaling its cell"}, "values": {"sites": {"Sc": {"Vzz_1e21_V_per_m2": 3.86, "asymmetry": 0.03, "Vzz_axis": "along a", "isotope": "45Sc", "quadrupole_coupling_size_MHz": 20.6, "highest_NQR_line_MHz": 4.4}, "Zr": {"Vzz_1e21_V_per_m2": 10.1, "asymmetry": 0.03, "isotope": "91Zr", "quadrupole_coupling_size_MHz": 43.1, "highest_NQR_line_MHz": 12.9}, "Fe1": {"Vzz_1e21_V_per_m2": 7.03, "asymmetry": 0.76}, "Fe2": {"Vzz_1e21_V_per_m2": 7.15, "asymmetry": 0.71}, "Fe3": {"Vzz_1e21_V_per_m2": -6.73, "asymmetry": 0.01}, "Fe4": {"Vzz_1e21_V_per_m2": -6.84, "asymmetry": 0.01}, "Fe5": {"Vzz_1e21_V_per_m2": 7.06, "asymmetry": 0.73}}}, "ground_state": {"method": "r²SCAN", "program": "dft", "energy_above_hull_meV_per_atom": 95, "magnetic_order": "ferrimagnetic"}, "notes_on_the_results": {"notes": ["At Zr, Fe1, Fe2, Fe3, Fe4 and Fe5, a coarser mesh of k-points may change the gradient by up to a quarter, or by 0.04 × 10²¹ V/m² where it is small."]}, "run_times": {"this_property": ["r²SCAN single point with electric field gradients, 2 runs (12 atoms, spin-polarised): 35 s (504 k-points) and 91 s (1,188 k-points) on 16 vCPUs (AMD EPYC)."]}}